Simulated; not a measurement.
{"material": "rock-salt MgO with 4 Al for Mg and 2 Mg vacancies in 16 formula units, in the lowest arrangement found, stress-free", "wanted": "its permittivity, soft modes and gap, as a capacitor's dielectric", "series": ["rock-salt MgO with n times 2 Al for Mg and 1 Mg vacancy, in the lowest arrangement found, stress-free: the share changes", "rock-salt MgO with 4 M for Mg and 2 Mg vacancies in 16 formula units, in the lowest arrangement found, stress-free: M changes"], "method": "Plane-wave PAW DFT in VASP 6.6.1 (a patched build, r10), at 0 K and without spin, in a neutral periodic cell, Mg₁₀Al₄O₁₆. It has a cutoff of 600 eV, mostly the GW potentials, a correction for Pulay stress, and 16 k-points, moved a quarter of a step off Γ. The learned potential PET-MAD relaxed all 218 distinct arrangements of the added and missing atoms. It then searched for distortions from 222 shaken starts, and PBEsol relaxed its lowest 3 minima and went on from the lowest. The arrangements had two searches, of which the second and longer favoured symmetric ones, and replaced the first only if PBEsol put it 3 meV per formula unit lower. As the cell repeats, its added Al atoms form endless rows of sites under 4 Å apart. Each functional relaxed the atoms and the lattice itself, and went on downhill wherever a vibration at Γ was unstable, alone or with a strain, whose stiffness was taken from the learned potential. So only distortions with this cell's period were tried. Force constants are by central differences: along all 87 directions in PBEsol, and along the soft and polar ones (7 in r²SCAN+rVV10 and 12 in the LDA) in the others, with PBEsol's between the rest. Optical permittivities and Born charges are by perturbation theory, which VASP doesn't have for meta-GGAs. So each permittivity that is labelled r²SCAN+rVV10 has that functional's structure and forces, but PBEsol's optical part and Born charges on that structure. For fields of 1 MV/cm, the atoms are relaxed at fixed strain under the field's forces on their zero-field Born charges, with the symmetry that the field leaves. Gaps are on a finer mesh through Γ. A hybrid's is for the r²SCAN+rVV10 structure, as PBEsol's gap there plus the hybrid's change from it on a coarse mesh. The dielectric-dependent hybrid is PBE0 with its share of exact exchange set to 1 over PBEsol's mean optical permittivity there.", "definitions": "Permittivities are relative and at fixed strain, for one domain with classical ions at 0 K, and have no part from moving walls, hopping defects or carriers. a, b and c are the conventional axes of the ideal rock-salt structure, as this cell deforms them. Where it shears them, values along a, b and c are along the three perpendicular directions that lie nearest to them. A mean is a third of the trace. A numerical range is for every force constant being 0.1 eV/Å² stiffer or softer, and a permittivity is given as over a value where a direction that carries a dipole is too flat to resolve. The permittivity between two fields is the change in electric displacement over the change in field, each applied to the relaxed cell. An axis's soft mode is the lowest transverse vibration that gives at least a tenth of the ions' permittivity along it, or else the one that gives most. Where several give about a tenth, a slight change in the forces can change which that is. A negative frequency is an imaginary one. A polar distortion is one that allows a polarisation which the ions on their ideal sites wouldn't, and may be only a dopant's off-centring. Shifts are from the nearest ideal sites, less the anions' mean shift. Their polarisation has no part from the electrons, and includes that of the atoms that move around a dopant or vacancy, which isn't ferroelectricity. Space groups hold within 0.012 Å, and coordinations are Hoppe's effective ones. A cell's framework is the bonds of the cations on Mg's sites, up to 1.3 times each one's mean length. The cell counts as its phase while it keeps most of the ideal framework's bonds, gains few others, and keeps roughly its shape, so it may be tilted, distorted, or rebuilt around a dopant.", "known_errors": ["Against measurements, where the first method is judged by marks that were set beforehand. In these checks alone, a cell with any polar distortion counts as having a 1/ε of 0, since none of the measured crystals is ferroelectric.", "1/ε of rock-salt oxides at room temperature, in r²SCAN+rVV10, PBEsol and the LDA: 4 values are off by a mean 20%, 32% and 29%, or with signs −18%, −32% and −27% (mark 20%). That passes.", "1/ε between undoped oxides or their axes, in r²SCAN+rVV10, PBEsol and the LDA: 20 changes are off by 23%, 24% and 26% of their mean size (mark 50%); the sign is right in 20, 20 and 20 of 20 (mark 80%). That passes. Scored again afterwards, with each polar cell's own permittivity: 20 changes are off by 24%, 26% and 26% of their mean size; the sign is right in 20, 19 and 20 of 20.", "1/ε with doping or alloying, in rutile, perovskites and MgO, where Al in rutile has only a sign, in r²SCAN+rVV10, PBEsol and the LDA: 7 changes are off by 132%, 122% and 136% of their mean size (mark 50%); the sign is right in 8, 5 and 7 of 10 (mark 80%). That misses. Scored again afterwards, with each polar cell's own permittivity: 7 changes are off by 62%, 72% and 63% of their mean size; the sign is right in 8, 6 and 7 of 10.", "The permittivity in a field has no check against measurements for such oxides.", "Undoped oxides' soft modes at room temperature, in r²SCAN+rVV10, PBEsol and the LDA: 11 values are off by a mean 17%, 27% and 15%, or with signs −14%, −27% and −9% (mark 15%). That misses.", "Undoped oxides' lattice constants at room temperature, in r²SCAN+rVV10, PBEsol and the LDA: 12 values are off by a mean 0.2%, 0.3% and 1.2%, or with signs −0.2%, −0.3% and −1.2% (mark 0.5%). That passes.", "Undoped oxides' optical permittivity, which for the first method is PBEsol's on its structure, in r²SCAN+rVV10, PBEsol and the LDA: 7 values are off by a mean 15%, 16% and 15%, or with signs 15%, 16% and 15% (mark 10%). That misses.", "Undoped oxides' gaps, mostly optical ones, in HSE06, the dielectric-dependent hybrid, r²SCAN+rVV10, PBEsol and the LDA: 18 values are off by a mean 8%, 6%, 29%, 42% and 40%, or with signs −2.6%, 3.0%, −29%, −42% and −40% (mark 10%); 11 changes are off by 38%, 20%, 38%, 48% and 43% of their mean size (mark 50%); the sign is right in 10, 11, 10, 9 and 10 of 11 (mark 80%). That passes.", "Measured films of about Mg₁₃Be₃O₁₆ have a permittivity of 18 (Lee and others), nearly twice MgO's, which this method misses: r²SCAN+rVV10 gives about 9.6, against MgO's 9.5.", "A finer k-mesh moved a soft mode's force constant by up to 0.1 eV/Å² in rutile, anatase and SrTiO₃, which is about 3% of a permittivity of 100, and 30% of one of 1,000. Equivalent axes can differ by as much. Four cases were repeated whole on finer meshes, which moved their gaps by under 1%.", "In the first 63 repeats in Quantum ESPRESSO, with other potentials, PBEsol's 1/ε differed by a median 3%. Soft crystals differed more: KTaO₃'s permittivity was about 330 here and 2,500 there, and BaO's 109 and 75.", "A doped cell is one arrangement, and not an average over them. So the arrangement, and the cell's shape, can decide the sign of a change, and of a trend with the share.", "The learned potential slightly favours polar forms. Of the first 135 cells that were searched again from another seed, two ended lower, by 1 and 4 meV per formula unit. "], "static_permittivity_along_a_b_c": {"r²SCAN+rVV10": [30.1, 9.43, 9.88], "PBEsol": [34.0, 10.0, 10.6], "LDA": [22.2, 9.45, 9.9]}, "mean_static_permittivity": {"r²SCAN+rVV10": 16.5, "PBEsol": 18.2, "LDA": 13.9}, "optical_permittivity_along_a_b_c": {"PBEsol on the r²SCAN+rVV10 structure": [3.13, 3.09, 3.1], "PBEsol": [3.15, 3.1, 3.11], "LDA": [3.1, 3.06, 3.06]}, "along a (the most polarisable axis in PBEsol)": {"static_permittivity's_numerical_range": {"r²SCAN+rVV10": [28.8, 31.5], "PBEsol": [32.3, 35.9], "LDA": [21.7, 22.9]}, "permittivity_between_fields_of_±1_MV_per_cm": {"r²SCAN+rVV10": 29.1, "PBEsol": 32.6, "LDA": 22.3}, "polarisation_gained_in_each_field_uC_per_cm2": {"r²SCAN+rVV10": [2.49, 2.49], "PBEsol": [2.8, 2.8], "LDA": [1.88, 1.88]}, "energy_stored_in_each_field_J_per_cm3": {"r²SCAN+rVV10": [1.21, 1.21], "PBEsol": [1.36, 1.36], "LDA": [0.94, 0.94]}}, "soft_mode_along_a_b_c_per_cm": {"r²SCAN+rVV10": [147, 298, 261], "PBEsol": [137, 284, 250], "LDA": [172, 356, 262]}, "its_share_of_the_ions'_permittivity": {"r²SCAN+rVV10": [0.78, 0.11, 0.16], "PBEsol": [0.78, 0.11, 0.13], "LDA": [0.35, 0.19, 0.12]}, "the_cell's_lowest_and_highest_optical_vibration_per_cm": {"PBEsol": [137, 712]}, "gap_eV": {"r²SCAN+rVV10": 5.87, "PBEsol": 4.82, "LDA": 5.16, "HSE06": 6.85, "dielectric-dependent hybrid": 8.35}, "dielectric-dependent_hybrid's_share_of_exact_exchange": 0.322, "space_group": {"r²SCAN+rVV10": "C2/m", "PBEsol": "C2/m", "LDA": "C2/m"}, "a_b_c_A": {"r²SCAN+rVV10": [4.107, 4.121, 4.133], "PBEsol": [4.134, 4.143, 4.158], "LDA": [4.085, 4.103, 4.114]}, "angles_deg": {"r²SCAN+rVV10": [90.0, 90.1, 90.0], "PBEsol": [90.0, 90.1, 90.0], "LDA": [90.0, 90.1, 90.0]}, "volume_per_formula_unit_A3": {"r²SCAN+rVV10": 17.49, "PBEsol": 17.8, "LDA": 17.24}, "mean_polar_shift_of_Mg_along_a_b_c_A": {"r²SCAN+rVV10": [0.0, 0.0, 0.0], "PBEsol": [0.0, 0.0, 0.0], "LDA": [0.0, 0.0, 0.0]}, "what_explains_them_in_r²SCAN+rVV10": {"by_element": {"Al": {"mean_bond_A": 1.922, "shortest_bond_A": 1.793, "coordination": 5.5, "largest_shift_A": 0.05, "mean_PBEsol_born_charge_along_a_b_c_e": [3.04, 2.72, 2.74]}, "Mg": {"mean_bond_A": 2.066, "shortest_bond_A": 1.943, "coordination": 5.8, "largest_shift_A": 0.13, "mean_PBEsol_born_charge_along_a_b_c_e": [1.92, 1.99, 1.99]}, "O": {"largest_shift_A": 0.28, "mean_PBEsol_born_charge_along_a_b_c_e": [-1.96, -1.92, -1.93]}}, "framework's_bonds": {"ideal": 84, "lost": 0, "new": 0}, "valence_edge": {"over_the_mean_potential_at_the_oxygen_cores_eV": 121.48, "elements'_shares": {"O": 0.97}}, "conduction_edge": {"over_the_mean_potential_at_the_oxygen_cores_eV": 127.35, "elements'_shares": {"O": 0.52, "Mg": 0.27, "Al": 0.2}}}, "changes": {"from": "rock-salt MgO, stress-free", "1000 over the mean static permittivity": {"r²SCAN+rVV10": -44.9, "PBEsol": -44.1, "LDA": -34.2, "methods_agree_on_the_sign": "yes"}, "the permittivity between fields of ±1 MV/cm along the most polarisable axis": {"r²SCAN+rVV10": 19.63, "PBEsol": 22.5, "LDA": 12.9, "methods_agree_on_the_sign": "yes"}, "the gap, in eV": {"r²SCAN+rVV10": 0.12, "PBEsol": 0.17, "LDA": 0.12, "HSE06": 0.19, "dielectric-dependent hybrid": 0.24, "methods_agree_on_the_sign": "yes"}}, "second_code": {"method": "PBEsol in Quantum ESPRESSO 7.5, with PseudoDojo's norm-conserving potentials at 100 Ry, on VASP's PBEsol structure and k-points. It has its own optical permittivity, Born charges and forces, with the ions free only along VASP's responses to fields. A negative inverse means that this structure is unstable there.", "1000_over_each_principal_static_permittivity": {"VASP": [29.4, 94.5, 99.9], "Quantum ESPRESSO": [30.8, 93.9, 99.2]}, "mean_optical_permittivity": {"VASP": 3.12, "Quantum ESPRESSO": 3.15}, "its_pressure_less_VASP's_GPa": -0.1}, "r²SCAN+rVV10_structure": {"cell_A": [[4.104, 4.121, 4.129], [4.111, 4.121, -4.136], [-4.104, 4.121, -4.129]], "fractional_positions": {"Al": "0.2446 0.0039 0.7515; 0.2484 0.5038 0.2479; 0.5054 0.9961 0.4985; 0.5016 0.4962 0.0021", "Mg": "0.9921 0.2386 0.2429; 0.2540 0.2418 0.0028; 0.9946 0.7582 0.7458; 0.9924 0.5126 0.4951; 0.5185 0.2386 0.7693; 0.2315 0.7614 0.4807; 0.7554 0.2418 0.5042; 0.7576 0.4874 0.7549; 0.4960 0.7582 0.2472; 0.7579 0.7614 0.0071", "O": "0.0271 0.9998 0.5288; 0.0124 0.2511 0.7365; 0.0134 0.4980 0.0118; 0.4714 0.9998 0.9730; 0.2786 0.0002 0.2770; 0.4902 0.4980 0.4886; 0.0318 0.7063 0.2619; 0.2598 0.5020 0.7614; 0.2637 0.2357 0.5006; 0.4757 0.2757 0.2486; 0.7229 0.0002 0.7212; 0.4863 0.7643 0.7494; 0.2743 0.7243 0.0014; 0.7366 0.5020 0.2382; 0.7182 0.2937 0.9881; 0.7376 0.7489 0.5135"}}, "run_times": ["a search with the learned potential PET-MAD (30 atoms): 176 s on 16 vCPUs (AMD EPYC).", "a search with the learned potential PET-MAD (30 atoms): 179 s on 32 vCPUs (AMD EPYC).", "PBEsol permittivity and Born charges by perturbation theory in Quantum ESPRESSO (30 atoms): 1,129 s on 32 vCPUs (AMD EPYC).", "PBEsol forces on displaced atoms in Quantum ESPRESSO, 3 runs (30 atoms): 201 to 251 s each on 32 vCPUs (AMD EPYC)."]}